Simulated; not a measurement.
{"formula": "PbTaSe2", "space_group": "P-6m2", "property": "sound speeds, the Debye temperature, and rough estimates of the thermal conductivity", "method": {"name": "Christoffel's equation for sound, starting from the crystal as relaxed in PBEsol", "program": "dft", "run_in": "PBEsol", "by_quantity": ["Debye temperature, longitudinal speed of sound, transverse speed of sound: PBEsol, from the elastic constants"], "in_general": "The elastic constants, from strained cells in the ground state's own method, give the speeds and the Debye temperature. Cahill's model gives the conductivity of a glass, and Slack's formula a rough one for the crystal, with no scattering calculated and the anharmonicity guessed from Poisson's ratio. In our test on 51 measured crystals, with r²SCAN's elastic constants, Slack's was typically off by a factor of 2.6, either way. The ground state's own program gives the stresses. Our own scripts fit the elastic constants to them, and apply the published formulas."}, "structure": {"cell": {"a": 3.423, "c": 9.342}, "sites": [["Pb", "1a", 0, 0, 0], ["Ta", "1d", "1/3", "2/3", 0.5], ["Se", "2g", 0, 0, 0.323]], "relaxed_in": "PBEsol", "starting_structure": "a measured one from the Crystallography Open Database"}, "values": {"longitudinal_sound_speed_of_a_polycrystal_in_km/s": 3.21, "shear_sound_speed_of_a_polycrystal_in_km/s": 1.54, "Debye_mean_of_the_sound_speeds_in_km/s": 1.52, "highest_sound_speed_in_any_direction_in_km/s": 4.13, "lowest_sound_speed_in_any_direction_in_km/s": 0.72, "acoustic_impedance_of_a_polycrystal_in_MRayl": 30.7, "Debye_temperature_from_the_elastic_constants_in_K": 157, "least_lattice_thermal_conductivity_at_300_K_by_Cahill's_model_in_W/(m_K)": 0.41, "lattice_thermal_conductivity_at_300_K_by_Slack's_formula_in_W/(m_K)": null}, "notes_on_the_results": {"notes": ["Sound, from the elastic constants by the DFT code's PBEsol: in a polycrystal 3.21 km/s lengthwise and 1.54 in shear, from a bulk modulus of 68.2 GPa, a shear modulus of 22.8 GPa and a density of 9.57 g/cm³. Its acoustic impedance is 30.7 MRayl.", "The three waves' speeds in km/s are 3.78, 2.24 and 0.72 along a; 4.13, 0.72 and 0.72 along c. Over all directions they range from 0.72 to 4.13.", "Debye temperature: 157 K, from a mean speed of 1.52 km/s, which is over the single crystal's directions and weights the slowest waves most.", "Cahill's model gives 0.41 W/(m K) at 300 K for the conductivity that its lattice would have as a glass, which is roughly the least that it could have.", "In PBEsol it is a metal, whose electrons carry and scatter heat, so Slack's estimate is left out."]}, "run_times": {"this_calculation": ["PBEsol relaxation in a fixed cell for the elastic constants, 4 runs (4 atoms, 3,872 k-points): from 11 s (4 steps) to 49 s (5 steps) on 16 vCPUs (AMD EPYC), summing to 2.0 min."]}}